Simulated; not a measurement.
{"step": "Al(CH3CH(CH2)CH3)3I* → Al(CH3CH(CH2)CH3)2I* + CH3CH(CH2)CH3*", "abbreviations": {"CH3CH(CH2)CH3": "isobutyl, C4H9"}, "face": "D0₂₃-ZrAl₃(110)", "about": "Part of a network of reactions for the thermal atomic layer deposition of ZrAl3 on itself. The slab was cut from the crystal at rev-vdW-DF2's lattice (a = 4.007, c = 17.296 Å), and is 8.6 Å thick, with its lowest 57% of atoms held and Al outermost. In rev-vdW-DF2 it had the lowest surface energy of 26 endings of 5 low-index faces that aren't polar, each in its smallest cell, at chemical potentials midway between those of the film's equilibria with its two neighbouring solids. In rev-vdW-DF2's tests of this slab with Cl, CO and an adatom, a finer k-mesh than the energies' moved an energy of adsorption by up to 0.03 eV (1.9%), a wider cell (where the site was the same) by 0.01 eV (0.7%), and more held layers by 0.05 eV (3.6%), where the percentages are of those energies' mean size. The film is taken to be this form of the crystal, though it may grow in another, or be amorphous.", "method": "Plane-wave PAW DFT in our DFT code. rev-vdW-DF2 made the structures and vibrations, from starts that learned potentials proposed, and r²SCAN+rVV10, optB88-vdW and RPBE are single points on those structures. optB88-vdW is close kin to rev-vdW-DF2, so their agreement shows little, and RPBE has no dispersion, so it binds large fragments too weakly. A star marks what is adsorbed. Each fragment is alone in its cell on a clean face, where a film that grows is crowded and rough. Energies are electronic, with no zero-point energy unless they say so. The slab is Al110Zr30, with its lowest 80 atoms held, in a cell of 2.45 nm² by 30 Å, with a dipole correction. Its k-mesh is 2×2 shifted for structures and 2×2 shifted for energies, which are extrapolated from a Gaussian smearing of 0.2 eV. Each energy had a search for lower electronic states. rev-vdW-DF2's also tested for a magnet, and the other methods have spin only where it found one. Wavenumbers are with the slab held still, so by the reduced mass the stretch of a bond to one of its atoms is too low, by up to about half where that atom is much the lighter. Reactants and products are each at their lowest found, and apart, from runs that aren't among those timed here. Atoms count as bonded within 1.22 times the sum of their covalent radii plus 0.1 Å, and hollows of different stacking aren't told apart.", "search": "The learned potential PET-MAD began 36 scans and 80 guesses with the bonds half made, and refined the lowest, which it also tried at 24 other places. Another learned potential climbed from 32 copies of the lowest tops. DFT tried 3 of the lowest paths, and a lower one may exist. Moves between sites and conformers are taken to be faster than the step. One calculator jumped between all these structures, which is the likely cause of any warning on its trajectory's energy.", "known_errors": ["Against 15 barriers of small molecules on Ru, Rh, Ir and NiAl, derived from measurements (three are those of functionals that match molecular beams, one of them RPBE), the mean absolute error was 0.41 eV (46% of the mean size) in rev-vdW-DF2, 0.50 (55%) in r²SCAN+rVV10, 0.35 (39%) in optB88-vdW and 0.16 (18%) in RPBE. On average rev-vdW-DF2 put the 7 from the gas 0.56 eV (77%) too low, the 5 splittings on the surface 0.29 eV (31%) too low and the 3 recombinations 0.28 eV (22%) too high. In rev-vdW-DF2, 29 differences between them of over 0.2 eV (0.87 on average) were 58% off, and 86% had the right sign. So rev-vdW-DF2 missed our pass mark (0.2 eV and 25%, with differences under 50% off and 85% right in sign). RPBE met it. Trends between faces are barely tested. No measured case had a halogen, a precursor or a large ligand, or was on Mo or a silicide.", "In all 26 whole reactions that were checked against tabulated enthalpies (of metal halides, carbonyls and RuO₄), all four methods put the way from the gaseous precursor to the film too far uphill, by a mean 1.6 to 1.9 eV a molecule (47% to 57% of the mean size). Their spread doesn't show this error, and how it's shared among the steps is unknown.", "A random 162 steps were searched again on PET-MAD alone, about three times as hard and from another seed. In rev-vdW-DF2 its top was over 0.1 eV lower (about 14% of a typical barrier) in 24, and that much higher in 11. Only 10 of the lower ones were converged saddles that lead to the products, and those were at most 0.5 eV lower.", "As a test of the program alone, VASP made r²SCAN+rVV10 single points on the same structures for 1099 steps of smaller fragments without spin. Its barriers differed from our DFT code's by a mean 0.004 eV (0.6% of their mean size), and by at most 0.03."], "outcome": "The top is a saddle that was converged on DFT's forces, with a negative curvature along its mode. DFT relaxations from its two sides gave the structures before and after it. Those could stop at 0.05 eV/Å, so either may be a shelf and no true minimum. The saddle's mode hardly changes the reacting Al–C distance, so it's mainly another motion, such as a turn, a slide or an approach to the slab.", "top_above_the_reactants_eV": {"rev-vdW-DF2": 0.8, "r²SCAN+rVV10": 0.88, "optB88-vdW": 0.75, "RPBE": 1.08, "range": "0.33 eV, 38% of their mean size (0.13 eV without RPBE)"}, "rates": {"about": "By transition-state theory, at kT/h over the highest in free energy of the top and the two sides, with no tunnelling, diffusion or count of equivalent paths. Where two fragments meet, a constant is per site, and is to be multiplied by both coverages. The adsorbate's atoms vibrate harmonically on a rigid slab, with imaginary modes and those under 50 cm⁻¹ raised to that, which understates the entropy of what is loosely bound.", "°C": [200, 300, 400], "forward": {"rev-vdW-DF2_zero_point_change_to_the_top_eV": 0.0, "rev-vdW-DF2_prefactor_over_the_top_at_300_°C_per_s": "8.5e+11", "log10_rate_constant_per_s": {"rev-vdW-DF2": [3.4, 4.9, 5.9], "r²SCAN+rVV10": [2.4, 4.1, 5.3], "optB88-vdW": [3.9, 5.3, 6.3], "RPBE": [0.3, 2.4, 3.8], "range": [3.6, 2.9, 2.5], "range_without_RPBE": [1.5, 1.2, 1.0]}}, "backward": {"rev-vdW-DF2_zero_point_change_to_the_top_eV": 0.02, "rev-vdW-DF2_prefactor_over_the_top_at_300_°C_per_s": "1.6e+12", "log10_rate_constant_per_s": {"rev-vdW-DF2": [-0.2, 2.0, 3.5], "r²SCAN+rVV10": [-2.1, 0.4, 2.2], "optB88-vdW": [1.8, 3.6, 4.9], "RPBE": [-1.8, 0.6, 2.3], "range": [3.9, 3.2, 2.7], "range_without_RPBE": [3.9, 3.2, 2.7]}}}, "in_rev-vdW-DF2": {"apart": {"Al(CH3CH(CH2)CH3)3I*": "I to 2 Al", "Al(CH3CH(CH2)CH3)2I*": "Al to 2 Al and 1 Zr; C to 1 Al; I to 1 Al", "CH3CH(CH2)CH3*": "C to 1 Al"}, "along_the_path": {"before": {"eV_against_the_top_on_the_structures_mesh": -0.2, "parting_Al1–C2_Å": 2.5, "bonded": "C to 1 Al; I to 1 Al"}, "top": {"eV_against_the_top_on_the_structures_mesh": 0.0, "parting_Al1–C2_Å": 3.61, "bonded": "C to 1 Al; I to 1 Al"}, "after": {"eV_against_the_top_on_the_structures_mesh": -0.42, "parting_Al1–C2_Å": 4.85, "bonded": "Al to 1 Al; C to 1 Al; I to 1 Al"}}, "at_the_top": {"bonds_to_the_slab_Å": {"C2–Al(s)": [2.03], "I41–Al(s)": [3.11]}, "own_bonds_Å": {"C2–C5": 1.54, "C5–C7": 1.53, "C5–C11": 1.53, "Al1–C15": 1.98, "C15–C18": 1.53, "C18–C20": 1.53, "C18–C24": 1.53, "Al1–C28": 1.98, "C28–C31": 1.53, "C31–C33": 1.53, "C31–C37": 1.53, "Al1–I41": 2.62}, "bader_charge_e": -0.94, "bader_charges_e": {"Al1": 2.01, "C2": -0.64, "C5": 0.08, "C7": 0.01, "C11": 0.02, "C15": -0.67, "C18": 0.1, "C20": 0.01, "C24": 0.02, "C28": -0.68, "C31": 0.1, "C33": 0.01, "C37": 0.02, "I41": -0.74}, "work_function_eV": {"clean": 4.21, "with_it": 4.08}, "largest_move_of_a_slab_atom_Å": 0.35, "wavenumbers_cm-1": "28i 19 29 34 42 55 61 64 71 78 80 81 84 86 100 121 133 141 153 186 234 243 246 259 273 281 290 295 335 340 362 369 372 399 463 489 537 541 552 612 627 661 798 800 801 890 892 895 928 932 940 943 958 961 982 1003 1007 1011 1019 1023 1120 1147 1152 1160 1167 1174 1178 1190 1198 1293 1294 1298 1304 1315 1317 1339 1341 1342 1356 1358 1358 1379 1387 1390 1417 1420 1423 1426 1426 1432 1433 1436 1443 1446 1448 1449 2843 2849 2850 2866 2868 2889 2891 2897 2900 2905 2908 2918 2925 2935 2940 2961 2962 2966 2968 2969 2978 2984 2988 2989 2994 2995 2996", "structure_Å": "Al1 0.00 0.00 3.47; C2 1.60 2.91 2.05; H3 2.01 1.95 2.43; H4 0.51 2.87 2.23; C5 2.22 4.09 2.81; H6 2.03 5.02 2.24; C7 3.74 3.92 2.92; H8 4.21 3.78 1.93; H9 3.99 3.03 3.53; H10 4.21 4.80 3.39; C11 1.61 4.27 4.20; H12 1.77 3.37 4.82; H13 2.07 5.13 4.73; H14 0.53 4.45 4.14; C15 1.71 -0.25 4.43; H16 1.28 -0.68 5.36; H17 2.02 0.78 4.70; C18 2.96 -1.07 4.05; H19 3.61 -1.12 4.94; C20 3.76 -0.38 2.95; H21 4.10 0.62 3.26; H22 3.16 -0.27 2.03; H23 4.66 -0.97 2.68; C24 2.61 -2.51 3.66; H25 2.01 -2.54 2.74; H26 2.03 -3.01 4.45; H27 3.53 -3.10 3.48; C28 -1.14 1.29 4.45; H29 -0.44 2.08 4.76; H30 -1.30 0.66 5.35; C31 -2.48 1.92 4.05; H32 -2.89 2.42 4.95; C33 -2.30 2.99 2.98; H34 -1.62 3.79 3.32; H35 -1.88 2.56 2.06; H36 -3.26 3.46 2.71; C37 -3.51 0.88 3.62; H38 -4.49 1.35 3.42; H39 -3.19 0.37 2.69; H40 -3.66 0.10 4.38; I41 -1.21 -2.22 2.80; Al(s) 1.76 2.90 0.03; Al(s) -0.51 -0.78 0.13"}}, "notes": ["Whatever has over nine atoms other than H is in a wider cell than the rest. Each energy is taken against its own cell's clean slab."], "run_times": ["a search for a fragment's poses with the learned potential PET-MAD (181 atoms): 2,713 s on 16 vCPUs (Intel Xeon).", "a search for a step's saddles with the learned potential PET-MAD (181 atoms): 7,156 s on 16 vCPUs (Intel Xeon).", "rev-vdW-DF2 search for a saddle and its ends in our DFT code, with the learned potential PET-MAD choosing the steps, 2 runs (181 atoms): 1,929 to 5,338 s each on 16 vCPUs (AMD EPYC, Intel Xeon).", "rev-vdW-DF2 relaxation of a slab in our DFT code (140 atoms): 65 s on 16 vCPUs (AMD EPYC).", "rev-vdW-DF2 single point on a slab in our DFT code, with a search for lower electronic states, 3 runs (140 to 181 atoms): 97 to 773 s each on 16 vCPUs (AMD EPYC, Intel Xeon).", "r²SCAN+rVV10 single point on a slab in our DFT code, with a search for lower electronic states, 2 runs (140 to 181 atoms): 175 to 206 s each on 16 vCPUs (AMD EPYC).", "optB88-vdW single point on a slab in our DFT code, with a search for lower electronic states, 2 runs (140 to 181 atoms): 56 to 82 s each on 16 vCPUs (AMD EPYC).", "RPBE single point on a slab in our DFT code, with a search for lower electronic states, 2 runs (140 to 181 atoms): 41 to 56 s each on 16 vCPUs (AMD EPYC).", "searches for saddles and their ends with a learned potential, and not DFT (181 atoms): 25 s on one shared H100.", "rev-vdW-DF2 force constants of an adsorbate by finite differences in our DFT code, 7 runs (181 atoms): 1,215 to 3,101 s each on 16 vCPUs (AMD EPYC, Intel Xeon)."]}